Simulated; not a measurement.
{"formula": "CoRh2TiO6", "space_group": "R3", "property": "band gap and magnetic moments under pressure", "method": {"name": "r²SCAN+U (U = 2.3 eV on Co and 1.4 eV on Ti), from cells of slightly less and more volume with the shape and atoms relaxed, at 0 K", "program": "dft", "known_error": "In our tests of r²SCAN on nine mostly stiff crystals without moments, the gap's dE/d ln V was on average 1.0 eV from the measured one and its dE/dP 7 meV per GPa, though a soft crystal's error per GPa can be many times that, and those tests say nothing of a magnet's slopes."}, "notes": ["The remaining notes are on the crystal's structure and ground state.", "In our tests on oxides, the gap in r²SCAN with a U missed measured ones by 0.5 eV on average, and was about as often too wide as too narrow.", "r²SCAN+U can choose the wrong magnetic order, or give one to a crystal that really has none."], "caution": "The crystal's structure or ground state is in some doubt; see the notes after the results.", "values": {"gap_slope_with_pressure_meV_per_GPa": 6.1, "gap_slope_with_log_volume_eV": -1.35, "least_direct_gap_slope_with_log_volume_eV": -1.89, "log_moment_slope_with_log_volume": -0.01, "hydrostatic_bulk_modulus_GPa": 223}, "structure": {"cell": {"a": 5.098, "c": 13.91}, "sites": [["Co", "3a", 0, 0, 0], ["Rh", "3a", 0, 0, 0.2023], ["Rh", "3a", 0, 0, 0.7016], ["Ti", "3a", 0, 0, 0.5033], ["O", "9b", 0.0015, 0.7025, 0.605], ["O", "9b", 0.007, 0.3223, 0.1105]], "relaxed_in": "r²SCAN+U (U = 2.3 eV on Co and 1.4 eV on Ti)", "starting_structure": "a calculated one from the Alexandria database"}, "ground_state": {"method": "r²SCAN+U", "program": "dft", "energy_above_hull_meV_per_atom": 33, "band_gap_eV": 1.46, "magnetic_order": "ferromagnetic", "kind_of_order_is_decided_in_this_method": false}, "notes_on_the_results": {"notes": ["With 2% less and more volume (steps of 0.02 in ln V), and the shape and atoms relaxed, in the same magnetic order, the pressure changes by +4.67 and −4.25 GPa, which is a bulk modulus of 223 GPa. Each 1% of volume changes a by 0.29% and c by 0.41%.", "The r²SCAN+U gap changes by +26 meV when squeezed and by −28 meV when stretched, so dE/d ln V is −1.35 eV and dE/dP is 6.1 meV per GPa.", "The least direct gap changes by +37 meV when squeezed and by −39 meV when stretched, so its dE/d ln V is −1.89 eV and its dE/dP is 8.5 meV per GPa.", "The integral of the spin density's size, which is 0.31 μB per atom, changes by +0.01% when squeezed and by −0.01% when stretched, so d ln m/d ln V is −0.01. The net moment doesn't change.", "The remaining notes are on the crystal's structure and ground state.", "The magnetic order is undecided, since the lowest states are too close to rank with confidence.", "The gap depends on the order: in r²SCAN+U and on the same k-points, another state, with opposed spins and no net moment, has a gap that is 0.09 eV wider."]}, "run_times": {"this_property": ["r²SCAN+U relaxation in a fixed cell, 5 runs (10 atoms, 432 k-points, spin-polarised): from 21 s (3 steps) to 45 s (4 steps) on 16 vCPUs (Intel Xeon), summing to 2.6 min.", "r²SCAN+U single point with band energies, 3 runs (10 atoms, 432 k-points, spin-polarised): from 13 s (bands at 46 k-points) to 22 s (bands at 42 k-points) on 16 vCPUs (Intel Xeon), summing to 56 s.", "Together these used 57 vCPU-minutes."]}}